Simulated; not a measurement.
{"formula": "RbSb(SO4)2", "space_group": "R32", "property": "Mössbauer parameters", "of": {"nucleus": "121Sb"}, "method": {"name": "r²SCAN", "program": "dft", "known_error": "In our tests its isomer shifts missed 16 measured ones by 0.5 mm/s on average, and its quadrupole couplings missed 83 measured ones of various elements, three of them Sb's, by 10% in the median."}, "notes": ["The parameters are for atoms at rest. Velocities are for the γ ray of 37.13 keV. The coupling is eQVzz, for the ground level's tabulated quadrupole moment Q of −543 mb (Stone, IAEA, INDC(NDS)-0833, 2021).", "The isomer shift is against InSb, from the density at the nucleus by a straight line that is fitted to the measured shifts of 16 sites. In our tests that line put InSb itself at +0.47 mm/s, and not at zero. How well it ranks similar crystals hasn't been tested.", "Spin–orbit coupling is left out, which can move the gradients at and beside Sb. In our tests it moved some heavy elements' by next to nothing, and Bi's in Bi₂Se₃ by over half.", "The remaining notes are on the crystal's structure and ground state.", "The gap in r²SCAN is typically 20 to 30% too narrow, by our tests.", "With spin–orbit coupling a gap in r²SCAN is usually too narrow, so it needn't be nearer the real one than the gap without."], "values": {"sites": {"Sb": {"isomer_shift_mm_per_s": -12.84, "quadrupole_coupling_mm_per_s": 1.58, "Vzz_1e21_V_per_m2": -3.61, "asymmetry": 0, "Vzz_axis": "along c"}}}, "structure": {"cell": {"a": 4.993, "c": 25.669}, "sites": [["Rb", "3a", 0, 0, 0], ["Sb", "3b", 0, 0, 0.5], ["S", "6c", 0, 0, 0.2438], ["O", "6c", 0, 0, 0.3002], ["O", "18f", 0.0083, 0.7236, 0.2234]], "relaxed_in": "r²SCAN", "starting_structure": "a calculated one, made by putting other elements into a structure from the Materials Project or the Crystallography Open Database and relaxing it with the learned potential PET-OMat"}, "ground_state": {"method": "r²SCAN", "program": "dft", "energy_above_hull_meV_per_atom": 54, "magnetic_order": "none"}, "notes_on_the_results": {"notes": ["By Löwdin's projections, Sb's valence shell holds 1.94 s and 1.39 p electrons, of which the p orbital along the axis of Vzz holds 0.49 electrons, and the two across it 0.45 each on average. These counts move charge from anions to cations, so they compare only between sites with like neighbours, and to about 0.03 electron. In our tests an imbalance of under 0.2 electron followed the gradient poorly. In a few test crystals an s electron was worth about −19 mm/s of shift, and a p electron +1.", "The remaining notes are on the crystal's structure and ground state.", "The crystal lies 54 meV per atom above another structure of this formula, one built by analogy with a form of KSbS₂O₈, in space group P2_1/c."]}, "run_times": {"this_property": ["r²SCAN single point with electric field gradients (12 atoms, 242 k-points): 13 s on 4 vCPUs (Intel Xeon).", "r²SCAN single point (12 atoms, 242 k-points): 27 s on 4 vCPUs (Intel Xeon).", "Together these used 2.7 vCPU-minutes."]}}